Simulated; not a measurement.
{"formula": "Mg4Se3S", "space_group": "R3m", "property": "dielectric response", "method": {"name": "r²SCAN perturbation theory for the field, and r²SCAN+rVV10 finite displacements for the vibrations, at 0 K", "program": "dft", "known_error": "In our tests against measurements, in r²SCAN, electronic permittivities of main-group and closed-shell compounds were typically 4% too high (65 crystals), and static ones under 20 were 4% off (85, mostly measured at room temperature)."}, "notes": ["The indices and the reflectance, at normal incidence, hold well below the gap and above the vibrations, and the polarisability is by Clausius and Mossotti's relation. A single permittivity is a mean over directions, and the single index and the reflectance follow from the mean electronic permittivity. The principal indices are listed lowest first, and the birefringence is their spread.", "Tensors have x along a and y in the plane of a and b, and a Born tensor is that of the atom at its site's listed position, with a row for each direction of the field. An element's sites are numbered in the structure's order.", "The listed frequencies are harmonic, at Γ and transverse, with each degenerate set given once. Stability away from Γ wasn't calculated.", "The static permittivity is for a cell that keeps its shape, so it leaves out any part from a piezoelectric strain.", "The remaining notes are on the crystal's structure and ground state.", "The gap in r²SCAN+rVV10 is typically 20 to 30% too narrow, by our tests."], "caution": "The crystal's structure or ground state is in some doubt; see the notes after the results.", "structure": {"cell": {"a": 4.14, "c": 40.621}, "sites": [["Mg", "3a", 0, 0, 0], ["Mg", "3a", 0, 0, 0.2483], ["Mg", "3a", 0, 0, 0.4965], ["Mg", "3a", 0, 0, 0.7447], ["Se", "3a", 0, 0, 0.1851], ["Se", "3a", 0, 0, 0.4334], ["Se", "3a", 0, 0, 0.9368], ["S", "3a", 0, 0, 0.6845]], "relaxed_in": "r²SCAN+rVV10", "starting_structure": "a calculated one from the Materials Project"}, "values": {"static_permittivity": 6.55, "electronic_permittivity": 4.14, "ionic_permittivity": 2.41, "refractive_index": 2.03, "principal_refractive_indices": [2.031, 2.035, 2.035], "birefringence": 0.004, "reflectance_below_the_gap": 0.116, "electronic_polarisability_Å3_per_formula_unit": 24.5, "static_permittivity_tensor": [[6.56, 0, 0], [0, 6.56, 0], [0, 0, 6.53]], "electronic_permittivity_tensor": [[4.14, 0, 0], [0, 4.14, 0], [0, 0, 4.12]], "born_charges_e": [{"site": "Mg1", "mean": 1.97, "tensor": [[1.93, 0, 0], [0, 1.93, 0], [0, 0, 2.04]]}, {"site": "Mg2", "mean": 1.86, "tensor": [[1.86, 0, 0], [0, 1.86, 0], [0, 0, 1.85]]}, {"site": "Mg3", "mean": 1.86, "tensor": [[1.87, 0, 0], [0, 1.87, 0], [0, 0, 1.84]]}, {"site": "Mg4", "mean": 1.87, "tensor": [[1.88, 0, 0], [0, 1.88, 0], [0, 0, 1.85]]}, {"site": "Se1", "mean": -1.86, "tensor": [[-1.86, 0, 0], [0, -1.86, 0], [0, 0, -1.84]]}, {"site": "Se2", "mean": -1.86, "tensor": [[-1.87, 0, 0], [0, -1.87, 0], [0, 0, -1.85]]}, {"site": "Se3", "mean": -1.85}, {"site": "S", "mean": -1.99, "tensor": [[-1.96, 0, 0], [0, -1.96, 0], [0, 0, -2.05]]}], "infrared_active_frequencies_cm-1": [44, 46, 70, 118, 133, 202, 281, 282, 283, 288, 306, 318, 335, 375], "permittivity_that_each_adds": [0.0, 0.0, 0.01, 0.0, 0.0, 0.02, 0.0, 0.1, 0.93, 0.7, 0.57, 0.02, 0.0, 0.06], "other_optical_frequencies_cm-1": [], "highest_polar_longitudinal_frequency_cm-1": 396}, "ground_state": {"method": "r²SCAN+rVV10", "program": "dft", "energy_above_hull_meV_per_atom": 39, "magnetic_order": "none"}, "notes_on_the_results": {"notes": ["Of the 2.41 that the ions add to the mean permittivity, 0.93 comes from the vibration at 283 cm⁻¹ (kinetic energy 77% Mg and 23% Se), 0.70 from that at 288 cm⁻¹ (76% Mg and 17% Se) and 0.57 from that at 306 cm⁻¹ (55% Mg and 45% S). The lowest vibration that adds 0.1 or more is at 282 cm⁻¹ (77% Mg and 23% Se), and adds 0.10. The polar vibrations' mean frequency, weighted by what each adds and taken over inverse squares, is 292 cm⁻¹. That leaves out those under 282 cm⁻¹, which together add only 0.03.", "The lowest optical vibration's kinetic energy is 75% Se and 24% Mg, and the highest one's 63% Mg and 35% S.", "The remaining notes are on the crystal's structure and ground state.", "Another structure of this formula, one from Alexandria in space group Pmn2_1, lies 11 meV per atom below the crystal."]}, "run_times": {"this_property": ["r²SCAN+rVV10 finite-difference Γ-point phonons with their ground state (8 atoms, 64 k-points): 3.0 min on 4 vCPUs (Intel Xeon Platinum 8259CL).", "r²SCAN DFPT permittivity and Born charges with their ground state (8 atoms, 64 k-points, further k-points of its own for the field's response): 38 s on 4 vCPUs (Intel Xeon 6975P-C).", "Together these used 15 vCPU-minutes."]}}